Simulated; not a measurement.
{"formula": "GeS2", "space_group": "Fdd2", "property": "relaxed structure and ground state", "method": {"name": "revPBE", "program": "dft", "in_general": "The crystal is relaxed with density functional theory in a plane-wave PAW code, using revPBE, a GGA functional, with spin. DFT starts from a learned potential's guess (PET-MAD or PET-OMat) where that lies near the starting structure, and from the starting structure too where the guess goes far. A few collinear magnetic orders are tried wherever a moment survives, and the relaxation keeps the starting symmetry unless such an order lowers it. All this is at 0 K, for perfectly ordered crystals, without zero-point energy, spin–orbit coupling, a Hubbard U or long-range dispersion forces."}, "structure": {"cell": {"a": 11.033, "b": 23.381, "c": 8.82}, "sites": [["Ge", "8a", 0, 0, 0], ["Ge", "16b", 0.1036, 0.1146, 0.2247], ["S", "16b", 0.049, 0.4304, 0.3323], ["S", "16b", 0.1006, 0.3722, 0.7246], ["S", "16b", 0.0878, 0.2779, 0.3883]], "relaxed_in": "revPBE", "starting_structure": "a calculated one from the Materials Project", "before_relaxation": {"space_group": "Fdd2", "cell": {"a": 11.668, "b": 22.674, "c": 7.262}, "sites": [["Ge", "8a", 0, 0, 0], ["Ge", "16b", 0.1211, 0.1128, 0.2565], ["S", "16b", 0.0483, 0.4265, 0.3112], ["S", "16b", 0.0655, 0.3714, 0.795], ["S", "16b", 0.0912, 0.2724, 0.4061]]}}, "values": {"volume_Å3_per_atom": 31.6, "density_g_per_cm3": 2.4, "formation_energy_eV_per_atom": -0.318, "band_gap_eV": 2.09, "least_direct_gap_eV": 2.12, "magnetic_order": "none"}, "notes_on_the_results": {"notes": ["Relaxed GeS₂: space group Fdd2, 18 atoms in the primitive cell, 31.60 Å³ per atom, 2.40 g/cm³", "Neighbours: Ge1 has 4 S (2 at 2.26 and 2 at 2.27 Å) [GeS₄ tetrahedron, angles 98 to 115°]. Ge2 has 4 S (2 at 2.26 and 2 at 2.27 Å) [GeS₄ tetrahedron, angles 102 to 114°]. S1 has 2 Ge at 2.26 and 2.27 Å (104° apart). S2 has 2 Ge at 2.27 Å (103° apart). S3 has 2 Ge at 2.26 Å (102° apart). The shortest Ge–Ge distance is 3.52 Å.", "DFT ends in this structure from a learned potential's guess, which lay near the starting structure.", "Formation energy: −0.318 eV per atom, from Ge (space group Fd-3m) and orthorhombic S₈ (space group Fddd).", "Magnetism: no moments survive from a start with parallel spins.", "Band gap (revPBE): 2.09 eV, indirect, from a point near k = (0.38, 0, 0) to Γ. At their nearest, the two edges' k-points lie 0.22 Å⁻¹ apart. The least direct gap is 2.12 eV, at Γ. Here k is in the reciprocal axes of the conventional cell."]}, "run_times": {"this_calculation": ["The learned potential PET-MAD, first guess at the structure, which DFT may not use (18 atoms): 12 s on 4 vCPUs (AMD EPYC).", "revPBE single point, 2 runs (18 atoms): 19 s (20 k-points, spin-polarised) and 20 s (96 k-points) on 4 vCPUs (AMD EPYC).", "revPBE relaxation, 2 runs (18 atoms): 10 s (25 k-points, 2 steps) and 26 s (20 k-points, 8 steps) on 4 vCPUs (AMD EPYC).", "revPBE single point with band energies (18 atoms, 25 k-points, bands at 36 k-points): 8 s on 16 vCPUs (AMD EPYC).", "revPBE single point with band energies (18 atoms, 25 k-points, bands at 17 k-points): 17 s on 4 vCPUs (AMD EPYC).", "Together these used 9.1 vCPU-minutes."]}}